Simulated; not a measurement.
{"formula": "Sc3AgAu2", "space_group": "P-3m1", "property": "Bader charges", "method": {"name": "r²SCAN, with Bader's analysis of the density", "program": "our DFT code", "known_error": "In our tests on over 100 crystals, our DFT code's and VASP's mean charges of an element differed by 0.01 e in the median, and by about 0.3 e at most, in perchlorates, where our DFT code's match a calculation with all the electrons."}, "notes": ["Sites are numbered by element in the order of the structure's list, and are given only where an element's atoms differ by 0.05 e or more.", "A Bader charge is not an oxidation state: in a salt it's usually smaller, and in an alloy it also counts how the atoms share the space.", "Our own script averages the atoms' charges, and gives any maximum of the density on a bond between two like atoms of a non-metal or metalloid to those atoms.", "Electrons between the atoms, as in an electride, count as an atom's unless the density has a maximum there.", "The values leave out spin–orbit coupling."], "structure": {"cell": {"a": 4.793, "c": 11.773}, "sites": [["Sc", "2c", 0, 0, 0.247], ["Sc", "2d", "1/3", "2/3", 0.0788], ["Sc", "2d", "1/3", "2/3", 0.5808], ["Ag", "2d", "1/3", "2/3", 0.3282], ["Au", "1a", 0, 0, 0], ["Au", "1b", 0, 0, 0.5], ["Au", "2d", "1/3", "2/3", 0.8217]], "relaxed_in": "r²SCAN", "starting_structure": "a calculated one from the Alexandria database"}, "values": {"mean_charges_e": {"Sc": 1.63, "Ag": -1.17, "Au": -1.86}, "charges_of_unlike_sites_e": {"Au1": -1.79, "Au2": -2.01, "Au3": -1.81}, "mean_basin_volumes_Å3": {"Sc": 11.3, "Ag": 24.6, "Au": 29.3}}, "ground_state": {"method": "r²SCAN", "program": "our DFT code", "energy_above_hull_meV_per_atom": 7, "magnetic_order": "none"}, "run_times": {"this_property": ["Our DFT code, r²SCAN single point with Bader charges (12 atoms, 540 k-points): 16 s on 16 vCPUs (Intel Xeon)."]}}